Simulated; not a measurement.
{"material": "amorphous SiO₂/largely crystalline HfO₂ with an oxide layer of 75% Pm and 25% Sn", "family": "dipole layers between amorphous silica and largely crystalline hafnia", "design": {"dopant": "Sn", "codopant": "Pm", "share": 75}, "added_cations_1e14_per_cm2": {"Pm": 5.44, "Sn": 1.81}, "method": "Learned potentials made this structure. NEP89 quenched the two films, and PET-MAD relaxed them, and then, with every mass set to 25 u, melted the middle of the stack at 5000 K, held it at 3200 K for 4.5 ps, cooled it to 1400 K in 9 ps and then to 100 K, and relaxed it. r²SCAN in our DFT code at 500 eV (PAW, Γ point, dipole correction) then relaxed it for up to 12 steps, towards 0.12 eV/Å. Atoms tagged 0 stayed where the potentials put them, and those tagged 2 moved as one body. The undoped stacks' and crystalline oxides' values were calculated beforehand in our DFT code, with the same PAW files. A threshold shift is the vacuum step of a blank, which is the same stack with a layer of HfO₂, less this stack's. The learned potential is poor for open 4f shells, so it melted La in place of Pm, and only the DFT relaxation tells the two apart. There Pm is trivalent, with its 4f electrons held in the core, so their levels are left out of the gap.", "check_against_measurements": "This method missed its check: for six elements, differences between mean shifts were 0.32 V off, where 0.25 was allowed and predicting no change gives 0.44. That supports a large change's direction, and not its size. The other quantities are unchecked. No measured shift was compared for Pm. No measured shift was compared for Sn.", "limits": "There is no silicon channel, gate metal or fixed charge, and the layer was put at the interface by hand. The potentials have no explicit long-range electrostatics. PET-MAD's energies favour large dipoles more than r²SCAN's do, so it probably exaggerates differences between layers. The slab's free faces can set its gap. The melt's height is fixed by an assumed volume for each oxide, which the added thickness mostly repeats.", "note": "This is one small glass. Its step scatters from glass to glass by 0.6 to 1.2 V, depending on the layer, so only the mean of many is a prediction. A state's shares are as our DFT code divides it among the atoms, and another division would give other shares.", "caution": "Some of these results are doubtful; see the notes after them.", "zero_of_the_shifts": "The blank only adds HfO₂ to HfO₂, which should shift nothing, yet its vacuum step lies 0.26 ± 0.05 V from that of the stack with no layer, for an unknown cause. So the zero of these shifts is unsure by about that much, and those from the blank were mostly more negative than the measured ones.", "threshold_shift_of_all_cells_V": {"mean": -0.425, "standard_error": 0.08, "cells": 123, "mean_from_the_stack_with_no_layer": -0.168}, "r2SCAN": {"vacuum_step_hafnia_less_silica_eV": -1.284, "slab_gap_eV": 3.507, "highest_filled_state_shares": {"Si": 0.0, "O": 0.93, "Hf": 0.03, "Pm": 0.04, "Sn": 0.0}, "lowest_empty_state_shares": {"Si": 0.02, "O": 0.57, "Hf": 0.06, "Pm": 0.05, "Sn": 0.29}, "threshold_shift_V": -0.629, "largest_force_left_eV_per_angstrom": 0.116, "dopants": {"Pm": {"effective_coordination_number": 5.38, "oxygen_bond_angstrom": 2.362, "share_of_its_oxygens_on_Si": 0.29, "share_of_its_oxygens_on_Hf": 0.75}, "Sn": {"effective_coordination_number": 4.78, "oxygen_bond_angstrom": 2.014, "share_of_its_oxygens_on_Si": 0.5, "share_of_its_oxygens_on_Hf": 0.5}}, "Si_O_Si_bridges": 42, "oxygens_on_one_Si": 12, "O_O_bonds": 0}, "structure_from_the_learned_potentials": {"cell_angstrom": [10.5, 10.5, 29.0], "elements": "Si Si O O O O Si Si O Si Si Si O O Si O O O O O Si Si Si O Si Si O O Si Si O Si O O O O O Si Si O O O O O O O O O O O Si O Si O O O Si O O O Si O O O O O O O O Si Si O O O O O O O O Hf Hf O Hf Hf O O Hf O O Hf Hf O O O Hf O O O O O O O Hf O O Hf Hf Hf Hf O O Hf Hf O O O Hf Hf O O O O O O Hf O O Hf Hf O O O O Hf O O Hf O O O Hf O Hf O Pm Pm O O O O Pm O O Sn O Pm O O O O Pm Pm O Sn O", "tags": "010100010111011111010101011000001110111100011011101101011010000110011010122222112222222112211212121211111112222112212221112122121212211111221111111111111111111111111", "positions_angstrom": [[0.085, 1.847, 6.094], [1.02, 8.124, 9.108], [5.733, 1.923, 8.756], [1.493, 2.555, 11.194], [9.48, 2.924, 5.463], [9.494, 8.159, 6.034], [8.336, 3.964, 6.09], [0.853, 8.898, 12.084], [6.788, 7.422, 5.804], [3.145, 2.513, 11.226], [6.903, 1.741, 9.904], [3.454, 10.279, 12.501], [6.843, 3.628, 5.515], [3.092, 6.6, 11.166], [4.382, 7.557, 11.068], [3.756, 3.279, 12.495], [7.386, 5.037, 12.554], [9.853, 9.268, 12.567], [8.656, 5.58, 5.985], [7.527, 7.823, 12.517], [0.212, 9.227, 6.385], [0.323, 3.682, 11.1], [4.4, 2.756, 8.361], [9.54, 3.449, 12.073], [8.275, 7.118, 6.466], [8.76, 7.44, 9.527], [1.224, 8.941, 10.5], [4.267, 8.167, 5.022], [3.259, 9.254, 5.773], [3.869, 7.798, 8.141], [1.657, 8.867, 5.662], [5.261, 3.991, 5.776], [6.609, 4.193, 15.184], [8.528, 8.927, 10.087], [1.206, 7.436, 12.687], [4.216, 2.88, 5.151], [4.217, 8.856, 12.085], [7.844, 3.119, 15.005], [7.159, 6.432, 11.779], [3.655, 3.097, 9.77], [1.594, 2.156, 5.545], [10.28, 0.24, 5.898], [2.362, 7.375, 8.569], [4.67, 8.009, 9.544], [1.896, 9.937, 12.767], [8.092, 7.309, 8.086], [8.383, 1.591, 9.222], [3.59, 0.926, 11.381], [7.079, 3.067, 10.868], [3.715, 9.208, 7.343], [7.918, 3.542, 12.174], [7.63, 1.922, 16.058], [5.203, 6.975, 5.702], [8.025, 6.312, 10.431], [8.313, 3.641, 7.67], [8.13, 4.494, 18.275], [3.511, 0.488, 15.565], [0.012, 2.103, 7.695], [10.342, 7.048, 9.4], [4.516, 6.73, 7.141], [3.172, 1.799, 5.822], [5.078, 5.465, 5.076], [3.427, 1.845, 7.433], [2.774, 5.698, 13.717], [10.125, 3.681, 9.637], [3.462, 0.288, 5.265], [4.916, 3.97, 7.388], [4.019, 1.972, 15.998], [6.682, 0.469, 10.88], [9.313, 2.744, 8.564], [2.059, 6.106, 12.307], [0.502, 9.185, 8.003], [4.032, 0.185, 13.985], [4.348, 4.234, 22.165], [1.871, 2.479, 23.922], [4.68, 5.984, 23.976], [9.93, 2.476, 23.977], [1.872, 5.981, 23.923], [4.311, 9.746, 16.345], [8.595, 8.281, 14.35], [3.237, 9.48, 22.449], [7.12, 9.482, 23.921], [5.825, 7.73, 23.551], [0.574, 4.226, 23.552], [4.348, 0.732, 22.166], [1.82, 7.731, 21.964], [0.573, 7.727, 23.551], [9.268, 6.324, 16.657], [8.17, 9.51, 20.408], [0.576, 0.727, 23.552], [8.488, 9.48, 22.449], [0.508, 6.042, 20.07], [5.672, 5.952, 19.966], [9.6, 0.728, 22.164], [4.255, 2.459, 18.571], [7.07, 7.727, 21.964], [0.374, 0.192, 17.974], [1.871, 9.479, 23.922], [8.166, 0.388, 18.253], [7.122, 5.982, 23.924], [9.414, 9.333, 15.935], [3.015, 7.774, 18.277], [6.855, 4.188, 19.833], [5.566, 0.727, 18.181], [5.634, 2.462, 20.045], [1.669, 7.751, 19.85], [1.57, 4.207, 19.731], [3.237, 5.983, 22.45], [5.823, 0.73, 23.552], [4.679, 9.48, 23.976], [7.118, 2.479, 23.921], [4.274, 9.474, 18.589], [9.443, 9.402, 18.868], [9.931, 5.978, 23.974], [1.82, 4.23, 21.966], [5.526, 7.704, 18.135], [8.487, 2.477, 22.45], [8.488, 5.978, 22.449], [4.677, 2.483, 23.978], [5.688, 9.47, 20.036], [2.986, 2.487, 20.264], [8.196, 7.782, 18.478], [9.598, 4.226, 22.166], [8.152, 2.46, 20.183], [3.238, 2.482, 22.449], [7.07, 0.729, 21.965], [0.517, 2.41, 19.645], [5.822, 4.231, 23.553], [9.544, 6.036, 18.645], [7.068, 4.231, 21.966], [8.211, 5.978, 20.332], [1.82, 0.732, 21.964], [9.599, 7.729, 22.162], [6.764, 7.695, 19.894], [5.559, 6.589, 11.584], [3.0, 5.987, 20.21], [6.868, 0.769, 19.843], [0.322, 4.514, 18.043], [4.349, 7.732, 22.163], [9.93, 9.477, 23.976], [1.6, 0.72, 19.82], [0.316, 7.934, 18.206], [4.209, 5.928, 18.494], [3.004, 9.444, 20.273], [6.884, 10.338, 16.175], [4.379, 3.883, 14.578], [2.992, 4.172, 18.275], [1.047, 5.036, 11.641], [7.638, 10.102, 13.717], [3.04, 0.702, 18.392], [6.984, 6.013, 16.586], [1.656, 7.762, 15.63], [4.394, 5.89, 16.25], [7.938, 9.744, 11.791], [1.931, 0.219, 15.638], [9.457, 2.514, 17.808], [9.307, 3.672, 15.404], [6.87, 7.97, 15.338], [5.494, 4.192, 18.171], [0.443, 9.499, 20.24], [0.293, 5.522, 15.305], [3.808, 7.659, 15.068], [9.412, 6.568, 14.037], [0.82, 9.301, 16.506], [7.593, 2.616, 13.462]]}, "structure_after_r2SCAN": {"cell_angstrom": [10.5, 10.5, 29.0], "elements": "Si Si O O O O Si Si O Si Si Si O O Si O O O O O Si Si Si O Si Si O O Si Si O Si O O O O O Si Si O O O O O O O O O O O Si O Si O O O Si O O O Si O O O O O O O O Si Si O O O O O O O O Hf Hf O Hf Hf O O Hf O O Hf Hf O O O Hf O O O O O O O Hf O O Hf Hf Hf Hf O O Hf Hf O O O Hf Hf O O O O O O Hf O O Hf Hf O O O O Hf O O Hf O O O Hf O Hf O Pm Pm O O O O Pm O O Sn O Pm O O O O Pm Pm O Sn O", "tags": "010100010111011111010101011000001110111100011011101101011010000110011010122222112222222112211212121211111112222112212221112122121212211111221111111111111111111111111", "positions_angstrom": [[0.085, 1.847, 6.094], [1.012, 8.11, 9.087], [5.733, 1.923, 8.756], [1.468, 2.654, 11.18], [9.48, 2.924, 5.463], [9.494, 8.159, 6.034], [8.336, 3.964, 6.09], [0.844, 9.024, 12.019], [6.788, 7.422, 5.804], [3.118, 2.586, 11.17], [6.919, 1.707, 9.881], [3.443, 10.362, 12.366], [6.843, 3.628, 5.515], [3.08, 6.544, 11.276], [4.339, 7.54, 11.082], [3.687, 3.34, 12.458], [7.356, 5.003, 12.514], [9.869, 9.419, 12.489], [8.656, 5.58, 5.985], [7.516, 7.758, 12.508], [0.212, 9.227, 6.385], [0.248, 3.722, 11.084], [4.4, 2.756, 8.361], [9.49, 3.398, 12.072], [8.275, 7.118, 6.466], [8.753, 7.416, 9.53], [1.245, 8.943, 10.453], [4.267, 8.167, 5.022], [3.259, 9.254, 5.773], [3.869, 7.798, 8.141], [1.657, 8.867, 5.662], [5.261, 3.991, 5.776], [6.194, 4.188, 14.966], [8.503, 8.881, 10.124], [1.305, 7.612, 12.704], [4.216, 2.88, 5.151], [4.152, 8.89, 12.042], [7.419, 3.087, 14.863], [7.139, 6.39, 11.732], [3.638, 3.176, 9.73], [1.594, 2.156, 5.545], [10.28, 0.24, 5.898], [2.362, 7.375, 8.569], [4.63, 7.994, 9.559], [1.876, 10.109, 12.617], [8.092, 7.309, 8.086], [8.397, 1.563, 9.191], [3.607, 1.003, 11.246], [7.076, 3.082, 10.763], [3.715, 9.208, 7.343], [7.856, 3.513, 12.108], [7.099, 1.894, 15.888], [5.203, 6.975, 5.702], [8.016, 6.263, 10.396], [8.313, 3.641, 7.67], [7.616, 4.511, 17.934], [3.23, 0.449, 15.359], [0.012, 2.103, 7.695], [10.337, 7.039, 9.385], [4.516, 6.73, 7.141], [3.172, 1.799, 5.822], [5.078, 5.465, 5.076], [3.427, 1.845, 7.433], [2.35, 5.583, 13.749], [10.074, 3.708, 9.623], [3.462, 0.288, 5.265], [4.916, 3.97, 7.388], [3.527, 1.974, 15.879], [6.745, 0.458, 10.902], [9.313, 2.744, 8.564], [1.875, 6.144, 12.286], [0.502, 9.185, 8.003], [3.951, 0.357, 13.851], [3.852, 4.198, 21.836], [1.376, 2.442, 23.593], [4.185, 5.947, 23.647], [9.434, 2.44, 23.648], [1.376, 5.945, 23.594], [4.031, 9.679, 16.081], [8.338, 7.917, 14.48], [2.742, 9.444, 22.12], [6.625, 9.446, 23.592], [5.33, 7.693, 23.222], [0.078, 4.19, 23.223], [3.852, 0.695, 21.836], [1.324, 7.695, 21.635], [0.077, 7.691, 23.222], [8.687, 6.416, 16.192], [7.695, 9.457, 20.062], [0.08, 0.691, 23.223], [7.993, 9.443, 22.12], [-0.016, 5.988, 19.741], [5.175, 5.893, 19.699], [9.104, 0.692, 21.835], [3.765, 2.404, 18.25], [6.575, 7.691, 21.635], [-0.051, 0.205, 17.671], [1.376, 9.443, 23.593], [7.703, 0.385, 17.945], [6.626, 5.946, 23.595], [8.978, 9.271, 15.961], [2.511, 7.767, 17.937], [6.35, 4.152, 19.515], [5.089, 0.68, 17.904], [5.15, 2.433, 19.729], [1.161, 7.719, 19.538], [1.05, 4.173, 19.393], [2.741, 5.947, 22.12], [5.327, 0.694, 23.223], [4.184, 9.444, 23.647], [6.622, 2.443, 23.592], [3.827, 9.435, 18.31], [8.942, 9.371, 18.492], [9.435, 5.941, 23.645], [1.325, 4.194, 21.637], [5.026, 7.616, 17.889], [7.991, 2.441, 22.121], [7.992, 5.942, 22.12], [4.182, 2.447, 23.648], [5.215, 9.431, 19.753], [2.478, 2.448, 19.93], [7.677, 7.736, 18.141], [9.102, 4.19, 21.836], [7.675, 2.449, 19.816], [2.742, 2.446, 22.12], [6.574, 0.693, 21.636], [0.011, 2.396, 19.294], [5.327, 4.195, 23.224], [9.04, 6.039, 18.293], [6.572, 4.195, 21.637], [7.733, 5.955, 19.999], [1.325, 0.696, 21.635], [9.103, 7.693, 21.833], [6.283, 7.651, 19.591], [5.545, 6.591, 11.543], [2.484, 5.962, 19.896], [6.385, 0.731, 19.513], [-0.194, 4.523, 17.672], [3.853, 7.696, 21.834], [9.434, 9.441, 23.647], [1.109, 0.693, 19.489], [-0.188, 7.85, 17.94], [3.705, 5.886, 18.231], [2.511, 9.4, 19.959], [6.566, 10.233, 15.851], [3.968, 3.888, 14.559], [2.479, 4.139, 17.95], [0.855, 5.162, 11.533], [7.545, 9.933, 13.781], [2.567, 0.635, 18.081], [6.372, 5.975, 16.417], [1.066, 7.606, 15.504], [3.94, 5.874, 16.013], [7.951, 9.686, 11.851], [1.69, -0.033, 15.312], [8.884, 2.529, 17.587], [8.882, 3.603, 15.344], [6.459, 7.809, 15.16], [4.989, 4.174, 17.865], [-0.056, 9.472, 19.892], [-0.095, 5.359, 15.184], [3.16, 7.627, 14.935], [9.459, 6.521, 13.71], [0.443, 9.273, 16.311], [7.41, 2.553, 13.327]]}, "notes_on_the_results": {"known_limit": "Where our DFT code holds a lanthanide's 4f shell in the core, it uses pslibrary's PAW files with an added f projector. That projector was set by agreement with VASP, so a repeat in VASP isn't wholly independent. "}, "run_times": ["melt and quench of 2 cells with the learned potential PET-MAD, 64 runs (165 atoms): 2,199 to 6,314 s each on 4 vCPUs (AMD EPYC, Intel Xeon).", "r²SCAN relaxation in our DFT code, 126 runs (165 atoms): 157 to 1,215 s each on 16 vCPUs (AMD EPYC, Intel Xeon).", "HSE06 single point in our DFT code, 4 runs (165 atoms): 413 to 1,012 s each on 16 vCPUs (AMD EPYC, Intel Xeon)."]}